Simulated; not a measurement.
{"formula": "FeZn", "space_group": "I4/mmm", "property": "band gap", "method": {"name": "HSE06, without phonons or spin–orbit coupling", "program": "dft", "known_error": "In our tests HSE06 closed several narrow gaps, of up to 0.3 eV, and an optical one of 0.75 eV. A zero can also be false where the real crystal has a lower symmetry."}, "notes": ["The remaining notes are on the crystal's structure and ground state.", "r²SCAN puts the magnetic metals Cr, Fe and Co too low in energy beside many of their compounds, so one that has been made can seem unstable, most of all where that element is among its competing phases.", "r²SCAN can give a metal moments that are too large, or that the real one lacks, and can choose the wrong order."], "caution": "The crystal's structure or ground state is in some doubt; see the notes after the results.", "structure": {"cell": {"a": 3.998, "c": 12.6}, "sites": [["Fe", "4d", 0, 0.5, 0.25], ["Fe", "4e", 0, 0, 0.1346], ["Zn", "4c", 0, 0.5, 0], ["Zn", "4e", 0, 0, 0.3689]], "relaxed_in": "r²SCAN", "starting_structure": "a calculated one from the Open Quantum Materials Database"}, "values": {"band_gap_eV": 0.0}, "ground_state": {"method": "r²SCAN", "program": "dft", "energy_above_hull_meV_per_atom": 18, "band_gap_eV": 0.0, "magnetic_order": "ferromagnetic"}, "notes_on_the_results": {"notes": ["Neither spin has a gap at the Fermi level in HSE06.", "The remaining notes are on the crystal's structure and ground state.", "The crystal's relaxation began in space group Pmmn with 16 atoms in the primitive cell, and ended within 0.03 Å of the higher symmetry of space group I4/mmm.", "Another structure of this formula, one from the Materials Project in space group P4/mmm, lies 9 meV per atom below the crystal."]}, "run_times": {"this_property": ["HSE06 single point with band energies (8 atoms, 147 k-points, bands at 11 k-points, spin-polarised): 24 s on 16 vCPUs (AMD EPYC).", "HSE06 single point (8 atoms, 147 k-points, spin-polarised): 20 s on 16 vCPUs (AMD EPYC).", "Together these used 12 vCPU-minutes."]}}